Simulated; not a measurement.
{"formula": "NbCo2Rh", "space_group": "P4/mmm", "property": "magnetic moments under pressure", "method": {"name": "r²SCAN, from cells of slightly less and more volume with the shape and atoms relaxed, at 0 K", "program": "dft", "known_error": "In our tests of r²SCAN on three strongly magnetic metals, the net moment's fall with pressure was within 12% of the measured one in two of them, but three times too small in YFe₂, and in 29 crystals whose d ln m/d ln V was 1 or more, another meta-GGA found no magnetic order in half, and typically differed by a factor of two in the rest."}, "notes": ["The remaining notes are on the crystal's structure and ground state.", "r²SCAN puts the magnetic metals Cr, Fe and Co too low in energy beside many of their compounds, so one that has been made can seem unstable, most of all where that element is among its competing phases.", "r²SCAN can give a metal moments that are too large, or that the real one lacks, and can choose the wrong order."], "structure": {"cell": {"a": 3.705, "c": 3.79}, "sites": [["Nb", "1a", 0, 0, 0], ["Co", "2e", 0, 0.5, 0.5], ["Rh", "1c", 0.5, 0.5, 0]], "relaxed_in": "r²SCAN", "starting_structure": "a calculated one from the Alexandria database"}, "values": {"log_moment_slope_with_log_volume": 2.03, "hydrostatic_bulk_modulus_GPa": 206}, "ground_state": {"method": "r²SCAN", "program": "dft", "energy_above_hull_meV_per_atom": 42, "magnetic_order": "ferromagnetic"}, "notes_on_the_results": {"notes": ["With 2% less and more volume (steps of 0.02 in ln V), and the shape and atoms relaxed, in the same magnetic order, the pressure changes by +4.36 and −3.89 GPa, which is a bulk modulus of 206 GPa. Each 1% of volume changes a by 0.19% and c by 0.62%.", "The integral of the spin density's size, which is 0.87 μB per atom, changes by −4.14% when squeezed and by +3.96% when stretched, so d ln m/d ln V is 2.03. The net moment changes by −0.030 and +0.020 μB per formula unit."]}, "run_times": {"this_property": ["r²SCAN relaxation in a fixed cell, 5 runs (4 atoms, 3,888 k-points, spin-polarised, 1 step): 9 to 26 s each on 16 vCPUs, summing to 86 s."]}}